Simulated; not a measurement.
{"formula": "FeCo", "space_group": "Cm", "property": "magnetic ground state among collinear orders", "method": {"name": "r²SCAN", "program": "dft", "known_error": "On metals of V to Ni other than oxides and halides in our tests, it told rightly whether a magnet has a net moment or is an antiferromagnet in 82 of 96, made strong magnets' net moments 14% too large on average, and gave moments to 13 of 22 that have no magnetic order. Its competing phases and elements may have used any of our builds. Put on one zero, their energies agreed within 0.13 meV per atom in nine of ten, but about one magnetic run in fifty ended in another state."}, "notes": ["The moments are spins alone, and a site's is that within a sphere whose radius is about 0.4 of its atom's shortest bond.", "A label such as Fe1 counts that element's sites, in the structure's order.", "Moments that are too large can reverse the polarisation's sign, as they do in iron.", "r²SCAN puts the magnetic metals Cr, Fe and Co too low in energy beside many of their compounds, so one that has been made can seem unstable, most of all where that element is among its competing phases.", "In our tests r²SCAN made most magnetic metals' net moments too large, a few by over half. A weak moment can be several times too large, and even a large one may not be real."], "caution": "Some of these results are doubtful; see the notes after them.", "structure": {"cell": {"a": 8.988, "b": 2.824, "c": 5.669, "beta": 108.3}, "sites": [["Fe", "2a", 0, 0, 0], ["Fe", "2a", -0.0009, 0, 0.5045], ["Fe", "2a", 0.3271, 0, 0.1661], ["Co", "2a", 0.3323, 0, 0.6687], ["Co", "2a", 0.6643, 0, 0.3362], ["Co", "2a", 0.6658, 0, 0.834]], "relaxed_in": "r²SCAN", "starting_structure": "a calculated one from the Alexandria database"}, "values": {"magnetic_order": "ferromagnetic", "kind_of_order_is_decided_in_this_method": true, "net_moment_μB_per_formula_unit": 4.69, "magnetisation_T": 2.4, "site_moments_μB": {"Fe1": 2.96, "Fe2": 2.97, "Fe3": 2.92, "Co1": 2.02, "Co2": 1.98, "Co3": 1.99}, "spin_polarisation_at_fermi_level_percent": -48, "list_of_orders": [{"order": "parallel spins", "energy_meV_per_magnetic_atom": 0}, {"order": "spins opposed in none of the Co3–Fe3 pairs at 2.43 Å, none of the Co2–Fe3 pairs at 2.44 Å, none of the Co3–Fe2 pairs at 2.44 Å, none of the Co1–Co3 pairs at 2.45 Å and all of the Co2–Fe2 pairs at 2.45 Å", "energy_meV_per_magnetic_atom": 196}, {"order": "spins opposed in none of the Co3–Fe3 pairs at 2.43 Å, none of the Co2–Fe3 pairs at 2.44 Å, all of the Co3–Fe2 pairs at 2.44 Å, all of the Co1–Co3 pairs at 2.45 Å and none of the Co2–Fe2 pairs at 2.45 Å", "energy_meV_per_magnetic_atom": 210}, {"order": "spins opposed in all of the Co3–Fe3 pairs at 2.43 Å, none of the Co2–Fe3 pairs at 2.44 Å, none of the Co3–Fe2 pairs at 2.44 Å, none of the Co1–Co3 pairs at 2.45 Å and none of the Co2–Fe2 pairs at 2.45 Å", "energy_meV_per_magnetic_atom": 228}]}, "measured": ["Measured on CoFe (phase not stated): saturation magnetisation 2.45 T (nominal 50% Co binary alloy).", "Measured on FeCo (phase not stated): saturation magnetisation 2.45 T (293 K, Permendur, nominal 50% Co 50% Fe).", "Measured on FeCo (phase not stated): saturation magnetisation 2.45 T (Permendur, nominal 50% Co).", "Measured on CoFe (Pm-3m): saturation moment per atom 2.5 μB (0 K).", "Measured on FeCo (phase not stated): saturation moment per atom 2.4 μB (293 K)."], "ground_state": {"method": "r²SCAN", "program": "dft", "energy_above_hull_meV_per_atom": 69}, "notes_on_the_results": {"notes": ["By their coarse meshes of k-points, the list's energies can be several meV off.", "The polarisation is averaged over about 0.1 eV, and is negative since it favours the minority spin.", "The crystal lies 69 meV per atom above another structure of this formula, a measured one (COD 9004229) in space group Pm-3m.", "This is the lowest state found from 48 collinear starts. The list's distances and energies, per Fe or Co atom, are from rougher runs with fewer k-points, on the structure relaxed from parallel spins. With the two compared states relaxed and with the full k-points, the best other state lies 185 meV per Fe or Co atom higher. The list leaves out further states, from +212 up."]}}